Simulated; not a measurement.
{"formula": "Pd3AgS", "space_group": "Pma2", "property": "relaxed structure and formation energy", "method": {"name": "r²SCAN", "program": "dft", "known_error": "On compounds other than oxides and halides in our tests, it missed measured formation enthalpies by 0.06 eV per atom and volumes by 1.6% on average. Its competing phases and elements may have used any of our builds. Put on one zero, their energies agreed within 0.13 meV per atom in nine of ten, but about one magnetic run in fifty ended in another state."}, "notes": ["A learned potential took the relaxation's first steps, and DFT finished it. No distortion of lower symmetry was looked for, except any that an order of spins or orbitals brings, so the crystal may be unstable against one.", "The hull is built from a list of measured and predicted phases of these elements, in the same method. Most of those were relaxed by a learned potential and then loosely by DFT, which in a few left the potential's cell as it was.", "In our tests the cohesive energies of 22 transition metals missed by 0.4 eV per atom on average, and a compound carries its elements' errors in proportion.", "The states at the Fermi level are averaged over about 0.1 eV.", "A label such as Pd1 counts that element's sites, in the structure's order.", "The formation energy is relative to fcc Pd (ferromagnetic in r²SCAN, unlike the real metal; the moments lower that metal by about 10 meV per Pd atom), fcc Ag and orthorhombic S₈."], "structure": {"cell": {"a": 5.723, "b": 6.801, "c": 4.501}, "sites": [["Pd", "2a", 0, 0, 0], ["Pd", "2b", 0, 0.5, 0.1973], ["Pd", "2c", 0.25, 0.2112, 0.5086], ["Ag", "2c", 0.25, 0.7998, 0.5079], ["S", "2c", 0.25, 0.2706, 1.0027]], "relaxed_in": "r²SCAN", "before_relaxation": {"source": "a calculated one from the Alexandria database", "space_group": "Pma2", "cell": {"a": 5.771, "b": 6.85, "c": 4.518}, "sites": [["Pd", "2a", 0, 0, 0], ["Pd", "2b", 0, 0.5, 0.1949], ["Pd", "2c", 0.25, 0.2048, 0.5015], ["Ag", "2c", 0.25, 0.7952, 0.5116], ["S", "2c", 0.25, 0.2722, 0.9949]]}}, "values": {"formation_energy_eV_per_atom": -0.18, "energy_above_hull_meV_per_atom": 65, "cohesive_energy_eV_per_atom": 3.8, "band_gap_eV": 0.0, "states_at_fermi_level_per_eV_per_atom": 0.47, "unenhanced_sommerfeld_coefficient_mJ_per_K2_per_mol_of_atoms": 1.11, "density_g_per_cm3": 8.71, "volume_Å3_per_atom": 17.52, "magnetic_order": "none", "dimensions_of_bonding": 3, "is_polar": true, "nearest_neighbours_Å": {"Pd–S": 2.26, "Pd–Ag": 2.8}, "neighbours": {"Pd1": "2 S at 2.33 Å (179° apart), 6 Pd (2 at 2.86, 2 at 3.00 and 2 at 3.06 Å) and 4 Ag (2 at 2.97 and 2 at 3.02 Å)", "Pd2": "2 S at 2.29 Å (135° apart), 4 Pd (2 at 2.80 and 2 at 2.86 Å) and 2 Ag at 2.86 Å", "Pd3": "2 S at 2.26 and 2.31 Å (160° apart), 3 Ag (1 at 2.80 and 2 at 2.86 Å) and 6 Pd (2 at 2.80, 2 at 3.00 and 2 at 3.06 Å)", "Ag": "9 Pd at 2.80 to 3.02 Å", "S": "6 Pd at 2.26 to 2.33 Å"}, "shortest_distances_of_other_pairs_Å": {"Ag–Ag": 3.95}, "lowest_mixture_of_other_formulas": [{"formula": "Pd6Ag2S", "space_group": "Fm-3m", "share_of_atoms": 0.692, "formation_energy_eV_per_atom": -0.165, "structure_is_from": "Alexandria"}, {"formula": "PdS", "space_group": "P4_2/m", "share_of_atoms": 0.246, "formation_energy_eV_per_atom": -0.467, "structure_is_from": "the Materials Project"}, {"formula": "PdAg3", "space_group": "P4/mmm", "share_of_atoms": 0.061, "formation_energy_eV_per_atom": -0.075, "structure_is_by_analogy": true}], "energy_above_that_mixture_meV_per_atom": 54}, "notes_on_the_results": {"notes": ["The crystal lies 65 meV per atom above another structure of this formula, one built by analogy with a form of Pd₃AgSe, in space group Pa-3. That structure has a formation energy of −0.244 eV per atom and 15.6 Å³ per atom, and is listed with 40 atoms in its primitive cell. On its own mesh of k-points, that structure's gap is zero in r²SCAN.", "No lower state came from starting with parallel spins."]}, "run_times": {"relaxation_and_ground_state": ["The learned potential PET-MAD, first guess at the structure, which DFT may not use (10 atoms): 12 s on 4 vCPUs (AMD EPYC).", "r²SCAN single point, 5 runs (10 atoms): from 15 s (48 k-points, spin-polarised) to 51 s (200 k-points, spin-polarised, light settings) on 4 vCPUs (Intel Xeon), summing to 2.9 min.", "r²SCAN relaxation, 2 runs (10 atoms): 11 s (240 k-points, 6 steps) and 14 s (480 k-points, 4 steps) on 16 vCPUs (AMD EPYC).", "r²SCAN single point with band energies (10 atoms, 240 k-points, bands at 220 k-points): 56 s on 16 vCPUs (Intel Xeon).", "Together these used 34 vCPU-minutes."]}}